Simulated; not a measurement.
{"formula": "SrPd2P", "space_group": "Pnma", "property": "optical response and colour of a metal", "method": {"name": "r²SCAN", "program": "dft", "known_error": "In our tests on 21 metals, its reflectance near 633 nm missed the measured one by 4 percentage points in the median, but by 19 to 28 in copper, TiN and AuAl₂, and in an earlier test by 38 in VN."}, "notes": ["The spectrum is that of independent particles, without local fields or spin–orbit coupling. The free electrons' damping isn't calculated, but taken as 0.1 eV. The transitions between bands are smeared by 0.1 eV, and their lifetimes, which would smooth peaks and dips, are left out.", "A reflectance is a flat surface's at normal incidence, and the colour is that of its mirror reflection in daylight. They and ε are means over polarisations. The film is free-standing and has that mean ε, and the sunlight is AM1.5G. The sphere is far smaller than the wavelength, and a value for a range is a mean over photon energy.", "The lowest plasmon is taken as the first energy at which ε₁ rises through zero with an ε₂ under 2, or under 5 if that zero is sharp. The strongest peak of energy loss can lie far higher. Over 8 eV ε₁ often grazes zero, so the plasmon can be many eV wide, and another zero could have counted. Its energy hasn't been tested against measurement."], "values": {"unscreened_plasma_energy_of_free_electrons_eV": 2.34, "least_unscreened_plasma_energy_over_polarisations_eV": 1.33, "polarisation_of_plasmon_and_onset": "along b", "lowest_plasmon_eV": 13.49, "interband_onset_eV": null, "reflectance_percent": {"450 nm": 43, "550 nm": 41, "633 nm": 43, "650 nm": 42}, "permittivity_at_633_nm": {"ε1": 7.8, "ε2": 14}, "interband_ε2": {"0.5 eV": 28, "0.75 eV": 23, "1 eV": 14, "1.25 eV": 11, "1.5 eV": 11, "2 eV": 14, "3 eV": 12, "5 eV": 5.8}, "colour_CIELAB": {"L*": 71, "a*": 3, "b*": -1, "C*": 3}, "sunlight_absorbed_by_an_opaque_piece_percent": 57, "daylight_through_a_10_nm_film_percent": 34, "width_of_hyperbolic_range_eV": 0.0, "absorption_of_a_small_sphere_in_water_um2_per_um3": {"400 to 700 nm": 15, "700 to 1350 nm": 7.0}, "mean_interband_ε2_from_800_to_2500_nm": 17}, "structure": {"cell": {"a": 7.691, "b": 6.851, "c": 5.693}, "sites": [["Sr", "4c", 0.0224, 0.25, 0.1316], ["Pd", "8d", 0.1688, 0.0505, 0.5902], ["P", "4c", 0.3629, 0.25, 0.858]], "relaxed_in": "r²SCAN", "starting_structure": "a guess, made by putting other elements into a known structure and scaling its cell"}, "ground_state": {"method": "r²SCAN", "program": "dft", "energy_above_hull_meV_per_atom": 121, "magnetic_order": "none"}, "notes_on_the_results": {"notes": ["The free electrons' plasma energy is 2.34 eV (2.4 along a, 3.0 along b and 1.3 along c). The plasmon is given for light polarised along b, where the crystal conducts best. That polarisation's ε₁ first rises through zero at 1.15 eV, but with an ε₂ of 12 that is too damped to count as a plasmon. The lowest zero that is sharp, or has little loss, is the plasmon at 13.49 eV.", "Up to 8 eV, the mean ε₂ of the transitions between bands has local peaks of 14 at 2.0 eV and 6.5 at 6.6 eV. For light polarised along b, the ε₂ of the transitions between bands is already over 1 at 0.3 eV, the lowest energy that is looked at, so no onset is given. A clear window, in which it stays under 1 just above the plasmon, is looked for only where the plasmon lies under 5 eV.", "At 633 nm, by axis, ε is 11 + 9.6i along a, 6.9 + 19i along b and 5.5 + 14i along c. Depending on the polarisation, it reflects 37% along a, 49% along b and 43% along c, a contrast of 12 points.", "The absorption of a small sphere of it in water has no strong, clear peak between 0.5 and 5 eV, but rises to 56 μm² per μm³ by 5 eV. The sphere's plasmon needs ε₁ near −3.5 and a small ε₂.", "From 2.91 eV to 4.69 eV, ε₁ is negative for one polarisation and positive for another, and that is the widest of several such stretches. But to count as hyperbolic it has to be larger in size than ε₂ in both, and no such range is 0.05 eV wide. Within that stretch it comes nearest at 4.31 eV, where ε is 0.57 + 7.6i along a, −1.8 + 5.8i along b and 1.9 + 6.0i along c."]}, "run_times": {"this_property": ["r²SCAN single point with independent-particle optics (16 atoms, 192 k-points, 48-point k-mesh for the optics, 251 bands, k·p interpolation between the k-points): 3.1 min on 4 vCPUs (Intel Xeon)."]}}